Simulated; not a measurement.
{"formula": "GdTc4Ge2", "space_group": "Cmmm", "property": "Mössbauer parameters", "of": {"nucleus": "155Gd"}, "method": {"name": "r²SCAN", "program": "dft", "known_error": "In our tests its isomer shifts missed 17 measured ones by 0.02 mm/s on average, of a range of 0.7."}, "notes": ["The parameters are for atoms at rest. Velocities are for the γ ray of 86.5 keV. The coupling is eQVzz, for the ground level's tabulated quadrupole moment Q of +1270 mb (Stone, IAEA, INDC(NDS)-0833, 2021).", "The isomer shift is against a source in SmPd₃, from the density at the nucleus by a straight line that is fitted to the measured shifts of 17 sites. Thirteen of those sites are in closely related silicides, and none is in an oxide. In our tests on three metals, Vzz was 0.4 to 1.6 times the measured one.", "Spin–orbit coupling is left out, which can move the gradients at and beside Gd. In our tests it moved some heavy elements' by next to nothing, and Bi's in Bi₂Se₃ by over half.", "The gradients are those of the magnetic state, whose order, uneven filling of the orbitals or slight distortion can give a site a gradient or an asymmetry that the structure's symmetry forbids.", "The remaining notes are on the crystal's structure and ground state.", "r²SCAN can choose the wrong magnetic order in a metal."], "caution": "The crystal's structure or ground state is in some doubt; see the notes after the results.", "values": {"sites": {"Gd": {"isomer_shift_mm_per_s": 0.58, "quadrupole_coupling_mm_per_s": -3.72, "Vzz_1e21_V_per_m2": -8.45, "asymmetry": 0.15, "Vzz_axis": "along b"}}}, "structure": {"cell": {"a": 4.129, "b": 14.201, "c": 4.101}, "sites": [["Gd", "2a", 0, 0, 0], ["Tc", "4i", 0, 0.301, 0], ["Tc", "4j", 0, 0.1958, 0.5], ["Ge", "4j", 0, 0.412, 0.5]], "relaxed_in": "r²SCAN", "starting_structure": "a guess, made by putting other elements into another crystal's structure, and relaxing or resizing it with learned potentials"}, "ground_state": {"method": "r²SCAN", "program": "dft", "energy_above_hull_meV_per_atom": 0, "magnetic_order": "antiferromagnetic", "kind_of_order_is_decided_in_this_method": false}, "notes_on_the_results": {"notes": ["No hyperfine field is given, since in our tests at Eu and Gd its contact part was 3 to 8 times the whole measured field.", "The remaining notes are on the crystal's structure and ground state.", "The magnetic order is undecided, since the lowest states are too close to rank with confidence."]}, "run_times": {"this_property": ["r²SCAN single point with electric field gradients, 2 runs (14 atoms, spin-polarised): 36 s (400 k-points) and 1.8 min (864 k-points) on 16 vCPUs (Intel Xeon)."]}}